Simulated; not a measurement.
{"formula": "C12H11BrO4", "space_group": "P-1", "property": "relaxed structure and formation energy", "method": {"name": "r²SCAN+rVV10", "program": "dft", "known_error": "On molecular and organic crystals with hydrogen in our tests, none with a Hubbard U, it put 14 formation energies 0.1 eV per atom below their measured enthalpies, and made volumes 5% too small, on average. Its competing phases and elements may have used any of our builds. Put on one zero, their energies agreed within 0.13 meV per atom in nine of ten, but about one magnetic run in fifty ended in another state."}, "notes": ["The hull is built from a list of measured and predicted phases of these elements, in the same method. Most of those were relaxed by a learned potential and then loosely by DFT, which in a few left the potential's cell as it was.", "The formation energy leaves out zero-point energy, which matters with so much hydrogen.", "The cohesive energy is relative to free atoms, and not to free molecules.", "An organic compound can lie far above the hull and still keep, since its bonds change only over high barriers.", "The groups are judged by their atoms' distances, and leave out bonds to metals.", "A label such as C1 counts that element's sites, in the structure's order.", "The formation energy is relative to graphite, H₂ molecules, O₂ molecules and solid Br₂.", "Our list of phases has no other structure of this formula, so none was compared.", "In a crystal of molecules, the gap in r²SCAN+rVV10 was typically 35 to 45% narrower than by G₀W₀ in our tests."], "values": {"formation_energy_eV_per_atom": -0.251, "energy_above_hull_meV_per_atom": 271, "cohesive_energy_eV_per_atom": 4.93, "band_gap_eV": 2.06, "gap_is_direct": true, "least_direct_gap_eV": 2.06, "density_g_per_cm3": 1.85, "volume_Å3_per_atom": 9.6, "magnetic_order": "none", "covalent_groups_of_non_metals_per_formula_unit": {"C12H11BrO4": 1}, "dimensions_of_bonding": 0, "is_polar": false, "nearest_neighbours_Å": {"C–H": 1.08, "C–O": 1.22, "C–C": 1.36, "C–Br": 2.02}, "neighbours": {"C1, C2, C5 and C8": "1 H at 1.08 to 1.09 Å and 2 C at 1.36 to 1.44 Å (C–C–C 117 to 133°)", "C3 and C11": "3 C at 1.36 to 1.48 Å", "C4 and C7": "1 O at 1.36 Å and 2 C at 1.37 to 1.39 Å", "C6": "3 H (1 at 1.08 and 2 at 1.09 Å) and 1 O at 1.44 Å", "C9": "2 H at 1.08 Å (111° apart), 1 C at 1.47 Å and 1 Br at 2.02 Å (C–C–Br 114°)", "C10": "2 H at 1.09 Å (112° apart) and 2 O at 1.43 and 1.44 Å (O–C–O 107°)", "C12": "2 O at 1.22 and 1.35 Å and 1 C at 1.48 Å", "H1, H2, H3, H4, H5, H6, H7, H8, H9, H10 and H11": "1 C at 1.08 to 1.09 Å", "O1, O2 and O3": "2 C at 1.35 to 1.44 Å (106 to 114° apart)", "O4": "1 C at 1.22 Å", "Br": "1 C at 2.02 Å"}, "lowest_mixture_of_other_formulas": [{"formula": "(H3O)Br·3H2O", "space_group": "P2_1", "share_of_atoms": 0.5, "formation_energy_eV_per_atom": -0.999, "structure_is_from": "the Materials Project"}, {"formula": "C", "share_of_atoms": 0.411}, {"formula": "CH4", "space_group": "I-43m", "share_of_atoms": 0.089, "formation_energy_eV_per_atom": -0.258, "structure_is_from": "the Materials Project"}], "energy_above_that_mixture_meV_per_atom": 271}, "structure": {"cell": {"a": 6.396, "b": 8.841, "c": 9.649, "alpha": 92.96, "beta": 86.37, "gamma": 98.73}, "sites": [["C", "2i", 0.0202, 0.1658, 0.3542], ["C", "2i", 0.0321, 0.0448, 0.82], ["C", "2i", 0.0931, 0.9081, 0.757], ["C", "2i", 0.1343, 0.9008, 0.2322], ["C", "2i", 0.1865, 0.1059, 0.4075], ["C", "2i", 0.2047, 0.4249, 0.0575], ["C", "2i", 0.2403, 0.9724, 0.3445], ["C", "2i", 0.2675, 0.8557, 0.8182], ["C", "2i", 0.3797, 0.6523, 0.6479], ["C", "2i", 0.392, 0.7669, 0.2745], ["C", "2i", 0.3876, 0.7444, 0.7792], ["C", "2i", 0.4497, 0.2745, 0.1234], ["H", "2i", 0.0154, 0.7256, 0.6014], ["H", "2i", 0.0699, 0.3337, 0.0682], ["H", "2i", 0.1155, 0.1023, 0.9068], ["H", "2i", 0.1576, 0.5349, 0.0887], ["H", "2i", 0.2692, 0.1612, 0.4952], ["H", "2i", 0.2706, 0.4241, 0.9506], ["H", "2i", 0.3142, 0.9186, 0.914], ["H", "2i", 0.3246, 0.7108, 0.5643], ["H", "2i", 0.3622, 0.6588, 0.3278], ["H", "2i", 0.4711, 0.3875, 0.3827], ["H", "2i", 0.5414, 0.779, 0.2121], ["O", "2i", 0.2218, 0.7746, 0.1871], ["O", "2i", 0.3636, 0.4033, 0.1511], ["O", "2i", 0.3952, 0.893, 0.376], ["O", "2i", 0.397, 0.1858, 0.0269], ["Br", "2i", 0.1759, 0.454, 0.6582]], "relaxed_in": "r²SCAN+rVV10", "before_relaxation": {"source": "a measured one from the Crystallography Open Database", "space_group": "P-1", "cell": {"a": 6.725, "b": 8.845, "c": 9.941, "alpha": 91.41, "beta": 90.98, "gamma": 98.49}, "sites": [["C", "2i", 0.0179, 0.165, 0.354], ["C", "2i", 0.043, 0.0363, 0.8172], ["C", "2i", 0.0981, 0.9035, 0.7554], ["C", "2i", 0.1194, 0.908, 0.2346], ["C", "2i", 0.1813, 0.1041, 0.4062], ["C", "2i", 0.2, 0.4269, 0.0684], ["C", "2i", 0.2283, 0.9754, 0.3435], ["C", "2i", 0.271, 0.8475, 0.8168], ["C", "2i", 0.3733, 0.6576, 0.6475], ["C", "2i", 0.3756, 0.7801, 0.2705], ["C", "2i", 0.3856, 0.7436, 0.7786], ["C", "2i", 0.4523, 0.28, 0.1233], ["H", "2i", 0.0154, 0.7457, 0.6068], ["H", "2i", 0.1041, 0.3356, 0.0564], ["H", "2i", 0.1154, 0.0841, 0.891], ["H", "2i", 0.1348, 0.5073, 0.1059], ["H", "2i", 0.2552, 0.149, 0.4805], ["H", "2i", 0.2548, 0.457, 0.9829], ["H", "2i", 0.3096, 0.8939, 0.9], ["H", "2i", 0.3219, 0.7184, 0.5787], ["H", "2i", 0.3743, 0.6803, 0.3089], ["H", "2i", 0.4928, 0.3592, 0.3777], ["H", "2i", 0.494, 0.8014, 0.2157], ["O", "2i", 0.1995, 0.7815, 0.19], ["O", "2i", 0.3601, 0.3981, 0.1585], ["O", "2i", 0.3809, 0.8938, 0.375], ["O", "2i", 0.4062, 0.2031, 0.0248], ["Br", "2i", 0.1975, 0.4585, 0.6549]]}}, "measured": ["Measured at an unlisted temperature: a = 6.725 Å, b = 8.845 Å, c = 9.941 Å, α = 91.41°, β = 90.98° and γ = 98.49° (Bortoluzzi et al., Acta Crystallographica E, 2006; COD 2209977). The relaxed volume is 8.0% smaller. In the measured cell, the relaxed fractional coordinates put every atom but H within 0.18 Å of its measured place, and every H within 0.46 Å. A measured place of H is often rough, above all where it was found with X-rays, which hardly see H and put it too near the atom that it is bonded to."], "notes_on_the_results": {"notes": ["DFT reaches this structure both by itself and after a learned potential has taken the relaxation's first steps. No distortion of lower symmetry was looked for, except any that an order of spins or orbitals brings, so the crystal may be unstable against one.", "Its volume ends 8% smaller than in the measured structure from which it began. The calculation leaves out thermal and zero-point expansion.", "The strongest bonds, judged by their lengths, form separate C₁₂H₁₁O₄Br groups, and the shortest contact between those is H–O at 2.21 Å. Between atoms other than H it is O–O at 3.08 Å.", "No moments survive from a start with parallel spins.", "The band gap is direct, at Γ."]}, "run_times": {"relaxation_and_ground_state": ["The learned potential PET-MAD, first guess at the structure, which DFT may not use (56 atoms): 38 s on 4 vCPUs (AMD EPYC).", "r²SCAN+rVV10 single point, 2 runs (56 atoms, spin-polarised): 14 s (18 k-points) and 20 s (20 k-points) on 16 vCPUs.", "r²SCAN+rVV10 relaxation, 5 runs (56 atoms): from 6 s (24 k-points, 2 steps) to 30 s (80 k-points, 2 steps) on 16 vCPUs, summing to 91 s.", "r²SCAN+rVV10 single point with band energies, 2 runs (56 atoms, 24 k-points): 6 s (bands at 7 k-points) and 13 s (bands at 84 k-points) on 16 vCPUs (AMD EPYC).", "Together these used 41 vCPU-minutes."]}}